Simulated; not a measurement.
{"formula": "BaF4", "space_group": "P2_1/m", "property": "band gap", "method": {"name": "HSE06, without phonons or spin–orbit coupling, but for the values that name the coupling", "program": "dft", "known_error": "In our tests on 150 semiconductors to which it gave 1 to 4 eV, HSE06 missed the measured gap by 0.3 eV on average, and was up to about 1 eV too narrow in ionic ones."}, "notes": ["Whether the gap is direct is left open, since the calculated cell is nearly 2 copies of a smaller one, whose bands it folds together."], "structure": {"cell": {"a": 4.569, "b": 4.696, "c": 6.552, "beta": 92.22}, "sites": [["Ba", "2e", 0.2491, 0.25, 0.2516], ["F", "2e", 0.1072, 0.25, 0.6792], ["F", "2e", 0.3976, 0.25, 0.8244], ["F", "2e", 0.7352, 0.25, 0.4928], ["F", "2e", 0.7657, 0.25, 0.0082]], "relaxed_in": "r²SCAN", "starting_structure": "a calculated one from the Open Quantum Materials Database"}, "values": {"band_gap_eV": 3.13, "gap_type": null, "least_direct_gap_eV": null, "band_gap_with_spin_orbit_eV": 3.12}, "ground_state": {"method": "r²SCAN", "program": "dft", "energy_above_hull_meV_per_atom": 12, "band_gap_eV": 2.1, "magnetic_order": "none"}, "notes_on_the_results": {"notes": ["The gap with spin–orbit coupling is HSE06's, less the 0.01 eV that the coupling takes from the gap in r²SCAN on this structure.", "The remaining notes are on the crystal's structure and ground state.", "The crystal's structure is within 0.1 Å of space group R-3m.", "The crystal's relaxation began in space group P-1 with 10 atoms in the primitive cell, and ended within 0.03 Å of the higher symmetry of space group P2_1/m."]}, "run_times": {"this_property": ["HSE06 single point with band energies (10 atoms, 64 k-points, bands at 8 k-points): 17 s on 16 vCPUs (AMD EPYC).", "r²SCAN+SOC single point with band energies (10 atoms, 64 k-points, with a search for the band edges over many further k-points): 14 s on 16 vCPUs (AMD EPYC).", "Together these used 8.3 vCPU-minutes.", "Of these, the runs added for a study of the band edges with spin–orbit coupling (methods run: r²SCAN+SOC) used 3.7 vCPU-minutes.", "A calculation may also rest on runs that weren't added for it."]}}